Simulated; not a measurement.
{"title": "the first reaction of F• near the Ge–Si back bond of (*Si)₂GeF₂, on Si(100)-(2×1), with one F on each dimer atom (after 1 F₂)", "sort": "an etchant's first reaction at a bond", "process": "chemical etching, by neutral molecules or atoms in a vacuum, with no ions, light or solvent", "equation": "the surface + F(g) → F (on its neighbour Si48), with the surface's Si36–Si48 parted", "notation": "A star marks an atom that is bound to the rest of the solid, a dot a dangling bond, and (g) one molecule or atom in the gas.", "surface": "Si(100)-(2×1), with one F on each dimer atom. Ge took the place of the reacting Si atom. The surface had already been through (*Si)₂(*SiF)GeF + F₂(g) → (*Si)₂GeF₂ + *SiF₂. Each earlier step gave the lowest such product that a search found, whatever its barrier.", "molecules": ["F, fluorine atom"], "method": {"slab": "The slab was cut from the bulk crystal, with 7 atomic layers and an H-capped back. The lowest 2 layers and their H are held. For this record DFT relaxed all but the 32 held atoms of the slab's 82 (GeSi₅₅H₁₆F₁₀), in a periodic cell of 10.87 by 10.87 Å at 90° (1.18 nm²) that is 25 Å high.", "dft": "Plane-wave PAW DFT, with a cutoff of 570 eV (around which the plane waves fade out), a 2×2 mesh of k-points shifted from Γ by 0.5 and 0.5 of a step, Gaussian smearing of 0.01 eV and a dipole correction. Each gas is one molecule in a box, at the same cutoff. Structures were converged on r²SCAN+rVV10's own forces, to 0.03 eV/Å unless a doubt says otherwise, by our optimiser, in which a learned potential only chooses the next point. Each energy is then a single point with a search for lower electronic states, magnetic ones included. The values in HSE06-D3(BJ), rev-vdW-DF2 and RPBE are such single points on r²SCAN+rVV10's structures, and not those methods' own minima or saddles. RPBE has no dispersion term, so can put a state that dispersion binds, as it does a large adsorbed molecule, far too high.", "search": "Paths were searched with the potential PET-MAD (PET-MAD-S 1.6, learned from r²SCAN without spin), with D3(BJ) added. From 3 choices of reacting atoms it relaxed 110 poses with the bonds half made, tried to climb from 6 of them to saddles, and drove the bonds from 10 other starts, and found 11 paths, repeats included. The choices were of these sorts: at the reacting atom; at its neighbour. One of the lowest paths was then tried in DFT. A lower path, or another reaction altogether, may exist. Any barrier between the gas and the path's start wasn't searched for in DFT. Beside those counts, a second search from 24 new starts, with another learned potential, offered DFT one further path. Paths that begin after some other reaction were refused.", "clusters": "A value “on a cluster” is the slab's in HSE06-D3(BJ), plus the named method's less HSE06-D3(BJ)'s on H18FGeSi8, which is cut from each structure around the reacting atoms, with H on its 18 cut bonds. A gas is its own cluster. Those runs are the DFT code's, all-electron and scalar-relativistic, with the functionals in x2c-TZVPPall with added diffuse functions, and with no counterpoise correction. CCSD(T) is on restricted Hartree–Fock orbitals, with a frozen core and frozen natural orbitals, in x2c-TZVPPall, and MP2 adds the step to x2c-QZVPPall with diffuse functions, without extrapolating. Whatever the cluster leaves out, such as most of a molecule's binding by dispersion, stays the hybrid's. As a test of the cut, the change from r²SCAN+rVV10 to HSE06-D3(BJ) in the reaction energy differs by 0.05 eV between cluster and slab, or 2% of that value.", "zero_point_terms": "They are harmonic, from the vibrations of 6 atoms at and around the reacting bonds, with all the others held.", "warnings": "The optimiser's points go through the program's interface for dynamics, which can warn of a trajectory's energy whenever the search jumps to an unrelated structure. A real change of electronic state at a given structure shows against its single point, and is then listed as a doubt."}, "known_errors": ["For five abstractions of H from silanes and germane by H or Br atoms in the gas, whose measured activation energies are 0.03 to 0.22 eV, r²SCAN+rVV10 and HSE06-D3(BJ) gave no barrier, and CCSD(T) on r²SCAN+rVV10's paths was 67% too low, so all missed our mark. The highest step of one atom's removal didn't predict the measured activation energies of eight whole etches of Si and SiO₂, and missed our mark. Three of those, all by halogens or their atoms, had a stage for which no path to a stable product was found, and the other five were off by 0.8 eV on average (about 80%).", "In a random 44 steps with a whole barrier, a harder search from another seed moved that by a mean 0.04 eV (3%), and lowered no highest saddle by over 0.05 eV, but in two it found only a barrier 0.3 or 0.5 eV (5 or 48%) higher. Of eight with a partial or stray path, it lowered one by 1.05 eV (75% of those barriers' mean). Of 11 with no barrier, it gave a saddle in one. ", "Energies are electronic ones, extrapolated to no smearing, with no zero-point, thermal or entropy terms and no spin–orbit coupling. They hold for this slab and coverage, and the slab's size wasn't varied for this case.", "A surface that earlier steps prepared may not be in its lowest form. ", "Only this bond was searched, so the etchant may react more easily at another. "], "doubts": ["Semilocal DFT spreads an unpaired electron too widely, which usually lowers a radical's barriers, and can remove them.", "Some of these results are doubtful; see the notes after them."], "reacting_bonds": {"mechanism_searched": "A search for the cleavage of just this bond found no path from the whole etchant and surface. So this one asked only for the radical's binding to either of its atoms, and the equation tells what followed.", "how_the_search_began": "at its neighbour", "bonds_to_form": ["Si48–F83"]}, "outcome": "No barrier was found along this path. DFT followed it downhill to the reacted state. It starts 0.17 eV below the reactants apart, with the gas's nearest atom 3.0 Å from one of the surface's.", "values": [{"quantity": "barrier from the path's start to its end", "definition": "No saddle was found, in r²SCAN+rVV10. The other methods didn't test that.", "eV": {"r²SCAN+rVV10": 0.0}}, {"quantity": "reaction energy", "definition": "The energy of the path's end less that of the reactants apart. It's negative where the step releases energy. The product is the minimum in which this path ends, and may not be the lowest.", "eV": {"r²SCAN+rVV10": -3.23, "CCSD(T) on a cluster": -2.94, "HSE06-D3(BJ)": -2.95, "rev-vdW-DF2": -3.42, "RPBE": -2.87, "ωB97M-V on a cluster": -3.06}, "agreement": "The slab's 3 methods with dispersion agree on the sign, and span 0.47 eV, or 15% of r²SCAN+rVV10's value. RPBE, without dispersion, has the same sign as r²SCAN+rVV10.", "zero_point_term_to_add_eV": {"r²SCAN+rVV10": 0.05}}], "states": {"about": "All of these are r²SCAN+rVV10's, unless a key names another method. An atom's number is its place in the cell, and a bonded neighbour is any atom within about 1.3 times the sum of the covalent radii, which at a saddle can be a mere contact. Energies count from the surface before the step, with any arriving gas far away. Bader's charges are left out where their basins were doubtful, and on a slab with covalent bonds between like atoms, where their signs can mislead. Löwdin's are on another scale, and are too positive by the electrons that their orbitals miss, as their mean shows. Atoms' moments are Hirshfeld's. A slab's gap and edges are those of the whole thin slab at its k-points, surface states and underside included, so they aren't the material's own. Those points omit Γ, so they can overstate even the slab's gap, and serve only to compare states. The dipole is the whole cell's, and is positive where its positive end is on top.", "in_order": [{"state": "the surface before the step", "is": "a minimum", "bonded_neighbours_Å": {"Si48": "Si56 2.35, Si36 2.35, Si33 2.37, Ge49 2.39"}, "loewdin_charges_e": {"Si48": -0.05, "mean of all atoms": 0.04}, "gap_eV": {"r²SCAN+rVV10": 1.43, "HSE06-D3(BJ)": 1.89}, "band_edges_from_the_vacuum_eV": {"r²SCAN+rVV10": {"highest_filled": -6.88, "lowest_empty": -5.45}, "HSE06-D3(BJ)": {"highest_filled": -7.26, "lowest_empty": -5.37}}, "dipole_e_Å": -1.13}, {"state": "the arriving gas", "is": "an atom of F", "bonded_neighbours_Å": {"F83": "none"}, "loewdin_charges_e": {"F83": 0.0, "mean of all atoms": 0.0}, "moments_muB": {"molecule": 1.0, "F83": 1.0}}, {"state": "the path's start", "is": "no minimum, but the point from which DFT's free relaxation began, as the potential's search placed it", "energy_eV": -0.17, "lengths_Å": {"Si48–F83": 4.96}}, {"state": "the path's end", "is": "a minimum", "energy_eV": -3.23, "lengths_Å": {"Si48–F83": 1.64}, "bonded_neighbours_Å": {"Si48": "F83 1.64, Si56 2.36, Si33 2.40, Ge49 2.41", "F83": "Si48 1.64"}, "loewdin_charges_e": {"Si48": 0.55, "F83": -0.47, "mean of all atoms": 0.05}, "moments_muB": {"cell": -1.0, "Si36": -0.41}, "gap_eV": {"r²SCAN+rVV10": 0.61, "HSE06-D3(BJ)": 0.93}, "dipole_e_Å": -1.24, "other_bonds_since_the_reactants": "Si36–Si48 parted"}]}, "structures": {"about": "Positions in Å of the reacting groups and the atoms that hold them, with the vacuum along +z. The minima and saddles are r²SCAN+rVV10's. The slab is periodic in its plane, so two bonded atoms may be printed a cell apart.", "the path's start": "Si33 -0.03 5.43 12.47; Si36 2.74 2.74 12.30; Si48 1.33 3.96 13.74; Ge49 2.60 5.58 15.00; Si56 0.47 2.17 14.99; F83 -0.21 4.86 18.37", "the path's end": "Si33 -0.01 5.43 12.47; Si36 2.73 2.72 12.29; Si48 0.83 4.30 14.42; Ge49 2.64 5.72 15.15; Si56 0.53 2.04 15.04; F83 -0.30 4.83 15.48"}, "notes_on_the_results": {"doubts": ["By the path's end, Si36–Si48 parted too. The search didn't ask for that, and the energies include it."]}, "run_times": ["r²SCAN+rVV10 relaxation, with the learned potential PET-MAD choosing the steps, 10 runs (80 to 83 atoms): 28 to 1,370 s each on 16 vCPUs (AMD EPYC, Intel Xeon 6975P-C).", "r²SCAN+rVV10 single point, with a search for lower electronic states, 12 runs (80 to 83 atoms): 47 to 936 s each on 16 vCPUs (AMD EPYC, AMD EPYC 9755, Intel Xeon).", "search for the lowest product with the learned potential PET-MAD and D3(BJ), 2 runs (82 to 83 atoms): 330 to 406 s each on 16 vCPUs (AMD EPYC).", "r²SCAN+rVV10 relaxation of a molecule in the DFT code, with the learned potential PET-MAD choosing the steps, 2 runs (1 to 2 atoms): 16 to 19 s each on 8 vCPUs (AMD EPYC).", "r²SCAN+rVV10 single point of a molecule in the DFT code, with a search for lower electronic states, 2 runs (1 to 2 atoms): 18 to 22 s each on 8 vCPUs (AMD EPYC).", "relaxations with the learned potential PET-MAD and D3(BJ) (82 atoms): 217 s on 8 vCPUs (AMD EPYC).", "search for the step's paths with the learned potential PET-MAD and D3(BJ), 2 runs (83 atoms): 342 to 2,938 s each on 16 vCPUs (AMD EPYC, Intel Xeon).", "starts for a second search with the learned potential PET-MAD and D3(BJ), 2 runs (83 atoms): 91 to 165 s each on 8 vCPUs (AMD EPYC).", "searches for saddles and their ends with a learned potential, and not DFT, 2 runs (83 atoms): 10 to 56 s each on one shared H100.", "single points on a second search's paths with the learned potential PET-MAD and D3(BJ), 2 runs (83 atoms): 33 to 42 s each on 4 vCPUs (AMD EPYC).", "r²SCAN+rVV10 search for saddles and their ends in the DFT code, with the learned potential PET-MAD choosing the steps, 3 runs (83 atoms): 2,684 to 3,425 s each on 16 vCPUs (AMD EPYC, Intel Xeon).", "rev-vdW-DF2 single point of a molecule in the DFT code, with a search for lower electronic states (1 atoms): 17 s on 8 vCPUs (AMD EPYC).", "RPBE single point of a molecule in the DFT code, with a search for lower electronic states (1 atoms): 8 s on 8 vCPUs (AMD EPYC).", "HSE06-D3(BJ) single point of a molecule in the DFT code, with a search for lower electronic states (1 atoms): 10 s on 8 vCPUs (AMD EPYC).", "rev-vdW-DF2 single point, with a search for lower electronic states, 4 runs (82 to 83 atoms): 49 to 202 s each on 16 vCPUs (AMD EPYC, AMD EPYC 9755).", "RPBE single point, with a search for lower electronic states, 4 runs (82 to 83 atoms): 49 to 133 s each on 16 vCPUs (AMD EPYC, AMD EPYC 9755, Intel Xeon).", "HSE06-D3(BJ) single point, with a search for lower electronic states, 3 runs (82 to 83 atoms): 17 to 21 s each on one H200.", "r²SCAN+rVV10 force constants by finite differences in the DFT code, 4 runs (82 to 83 atoms): 206 to 1,267 s each on 16 vCPUs (AMD EPYC).", "r²SCAN+rVV10 force constants by finite differences in the DFT code (1 atoms): 24 s on 8 vCPUs (AMD EPYC).", "single points of a molecule or a capped cluster in HSE06-D3(BJ), ωB97M-V, r²SCAN+rVV10, in a triple-zeta basis, in the DFT code, 3 runs (1 to 28 atoms): 3 to 48 s each on 8 vCPUs (AMD EPYC).", "CCSD(T) of a molecule or a capped cluster in a triple-zeta basis, with MP2 in a quadruple-zeta one, in the DFT code, 2 runs (27 to 28 atoms): 256 to 1,228 s each on 32 vCPUs (AMD EPYC, Intel Xeon).", "CCSD(T) of a molecule or a capped cluster in a triple-zeta basis, with MP2 in a quadruple-zeta one, in the DFT code (1 atoms): 5 s on 8 vCPUs (AMD EPYC).", "search for open lines to the bond with the learned potential PET-MAD and D3(BJ) (83 atoms): 971 s on 16 vCPUs (Intel Xeon).", "r²SCAN+rVV10 search for a direct attack in the DFT code, with the learned potential PET-MAD choosing the steps, 5 runs (83 atoms): 1,145 to 3,510 s each on 16 vCPUs (AMD EPYC, Intel Xeon).", "search for an intact product with the learned potential PET-MAD and D3(BJ) (83 atoms): 523 s on 16 vCPUs (AMD EPYC).", "HSE06-D3(BJ) single point, with a search for lower electronic states (83 atoms): 16 s on one H100."]}